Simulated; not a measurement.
{"material": "Ag(001) on Ta-ended Ta₂AlC(0001) (211 MAX structure)", "family": "metal films on conducting carbides and nitrides", "design": {"metal": "Ag(001)", "substrate": "Ta2AlC(0001):Ta"}, "interface": "Ag(001) on Ta-ended Ta₂AlC(0001) (211 MAX structure)", "metal_structure": "fcc", "model": "A clean film on a clean face, at 0 K. It is strained to a common cell with at least six of its atoms to a layer, and never to a smaller one or a multiple of that, even where the two lattices match, so it usually meets the face at many different sites. The work of adhesion is the work to part them, or twice the metal's surface energy if that is less. The contact angle follows from it by the Young–Dupré equation.", "method": "r²SCAN+rVV10 with PAW at 450 eV, in the DFT code. The learned potential PET-MAD searched for the face's reconstruction and the film's placing, and DFT relaxed the lowest that it found, with the ceramic's lower half held and the film's outer layers rigid. There is no dipole correction. Each material's crystal and surface energy, and an insulator's band edges, were calculated once beforehand, and aren't among this design's timed runs.", "check_against_measurements": {"summary": "The work of adhesion was compared with published wetting, mostly read at second hand (Samsonov 1980, Xiao 1996, Nicholas 1998, Frage 2002, and others). Nearly all is of liquid drops, whose works were divided by 0.78, the median ratio of the liquids' measured tensions to the calculated surface energies. Only six pairs on these crystals were scored, too few for a verdict. Changes between Ag, Cu, Co and Ni on TiN were 0.89 J/m² off, against 1.68 for predicting none. The one change of substrate was 2.7 J/m² off, against a single doubtful angle for Co on ZrN, so the least change is supported only for a change of metal. On TiN and TiC, Ag, Cu, Co and Sn came out 0.5 to 1.2 J/m² too high. Pairs that reacted in the laboratory or were disputed were left out, though some are allowed here, such as Co on TiC. The angle was not scored, and the height is unchecked. Those six are all on the rock salt structure. Two that were found later, Cu on Mo₂C and Ag on Ti₂SnC, were missed by 0.1 and 0.2 J/m². The second was calculated to wet fully, so its value is just twice silver's surface energy. The other structures are unchecked, as are films of Sb, Bi and compounds.", "properties": {"work of adhesion": {"bar": "missed, with an error in a change of 1.30 J/m² where at most 0.45 was allowed, on 4 independent changes where 8 were needed", "least_change_taken_as_resolved": "1.5 J/m²"}}}, "known_limit": "The work to part is the strained film's, while the metal's surface energy is the unstrained one. The contact angle, the cap on the work of adhesion and any interface energy therefore mix the two, and may be biased where the strain changes the film's area by over 5%, as it does in this cell. The size of that bias wasn't calculated.", "warnings": ["This face's ending names its highest atoms, or an ionic crystal's highest cation, which needn't make up its whole outer plane."], "work_of_adhesion_J_per_m2": 2.59, "work_to_part_J_per_m2": 3.12, "work_to_part_before_sides_relax_J_per_m2": 3.3, "work_to_part_by_PET_MAD_J_per_m2": 2.75, "given_back_as_sides_relax_J_per_m2": {"film": 0.14, "ceramic": 0.04}, "contact_angle_degrees": 0, "metal_surface_energy_J_per_m2": 1.29, "ceramic_surface_energy_mean_of_both_faces_J_per_m2": 2.78, "first_layer_above_highest_ceramic_atom_angstrom": 2.33, "first_layer_to_nearest_ceramic_atom": {"Ag–Al": {"least_angstrom": 7.19, "mean_angstrom": 7.24, "film_atoms": 11, "film_atoms_near_the_least": 11, "near_means_within_angstrom": 0.35}, "Ag–Ta": {"least_angstrom": 2.69, "mean_angstrom": 2.78, "film_atoms": 11, "film_atoms_near_the_least": 11, "near_means_within_angstrom": 0.35}, "Ag–C": {"least_angstrom": 3.62, "mean_angstrom": 3.76, "film_atoms": 11, "film_atoms_near_the_least": 11, "near_means_within_angstrom": 0.35}}, "in_the_top_angstrom_of_a_cell_of_the_bare_face": "1 Ta", "area_angstrom2": 97.9, "film_principal_strains": [0.0649, 0.006], "angle_as_laid_between_film_shortest_in_plane_bond_and_face_shortest_repeat_degrees": 13.9, "k_mesh": [3, 3, 1], "crystals": ["Ta₂AlC is indexed in P63/mmc, with a = 3.069 Å, c = 13.909 Å, as DFT relaxed it. It started from the Materials Project's entry mp-1025441, which PET-MAD relaxed first."], "structure_relaxed_by_PET_MAD": {"cell_angstrom": [[-9.206, 0.0, 0.0], [3.069, -10.63, 0.0], [0.0, 0.0, 31.241]], "elements": ["Al", "Al", "Al", "Al", "Al", "Al", "Al", "Al", "Al", "Al", "Al", "Al", "Ta", "Ta", "Ta", "Ta", "Ta", "Ta", "Ta", "Ta", "Ta", "Ta", "Ta", "Ta", "C", "C", "C", "C", "C", "C", "C", "C", "C", "C", "C", "C", "Ta", "Ta", "Ta", "Ta", "Ta", "Ta", "Ta", "Ta", "Ta", "Ta", "Ta", "Ta", "Al", "Al", "Al", "Al", "Al", "Al", "Al", "Al", "Al", "Al", "Al", "Al", "Ta", "Ta", "Ta", "Ta", "Ta", "Ta", "Ta", "Ta", "Ta", "Ta", "Ta", "Ta", "C", "C", "C", "C", "C", "C", "C", "C", "C", "C", "C", "C", "Ta", "Ta", "Ta", "Ta", "Ta", "Ta", "Ta", "Ta", "Ta", "Ta", "Ta", "Ta", "Ag", "Ag", "Ag", "Ag", "Ag", "Ag", "Ag", "Ag", "Ag", "Ag", "Ag", "Ag", "Ag", "Ag", "Ag", "Ag", "Ag", "Ag", "Ag", "Ag", "Ag", "Ag", "Ag", "Ag", "Ag", "Ag", "Ag", "Ag", "Ag", "Ag", "Ag", "Ag", "Ag", "Ag", "Ag", "Ag", "Ag", "Ag", "Ag", "Ag", "Ag", "Ag", "Ag", "Ag"], "positions_angstrom": [[-4.606, -6.2, 5.5], [-6.14, -3.542, 5.5], [-7.674, -0.884, 5.5], [-1.537, -6.2, 5.5], [-3.071, -3.542, 5.5], [-4.606, -0.884, 5.5], [-3.071, -8.857, 5.5], [1.532, -6.2, 5.5], [-0.003, -3.542, 5.5], [-1.537, -0.884, 5.5], [-0.003, -8.857, 5.5], [-6.14, -8.857, 5.5], [-3.074, -7.084, 7.719], [-4.609, -4.426, 7.719], [-6.143, -1.768, 7.719], [-0.006, -7.084, 7.719], [-1.54, -4.426, 7.719], [-3.074, -1.768, 7.719], [-1.54, -9.741, 7.719], [-6.143, -7.084, 7.719], [-7.677, -4.426, 7.719], [-0.006, -1.768, 7.719], [1.529, -9.741, 7.719], [-4.609, -9.741, 7.719], [-4.606, -7.971, 8.976], [-6.14, -5.314, 8.976], [-7.675, -2.656, 8.976], [-1.537, -7.971, 8.976], [-3.072, -5.314, 8.976], [-4.606, -2.656, 8.976], [-3.072, -10.629, 8.976], [1.532, -7.971, 8.976], [-0.003, -5.314, 8.976], [-1.537, -2.656, 8.976], [-0.003, -10.629, 8.976], [3.066, -10.629, 8.976], [-4.603, -6.201, 10.237], [-6.137, -3.543, 10.237], [-7.672, -0.886, 10.237], [-1.534, -6.201, 10.237], [-3.069, -3.543, 10.237], [-4.603, -0.886, 10.237], [-3.069, -8.858, 10.237], [1.534, -6.201, 10.237], [0.0, -3.543, 10.237], [-1.534, -0.886, 10.237], [0.0, -8.858, 10.237], [-6.137, -8.858, 10.237], [-3.084, -7.093, 12.49], [-4.604, -4.451, 12.486], [-6.132, -1.769, 12.486], [-0.01, -7.098, 12.492], [-1.541, -4.443, 12.483], [-3.067, -1.776, 12.488], [-1.538, -9.736, 12.493], [-6.152, -7.102, 12.493], [-7.671, -4.447, 12.485], [-0.003, -1.765, 12.485], [1.526, -9.741, 12.495], [-4.615, -9.729, 12.492], [-4.628, -6.222, 14.746], [-6.127, -3.551, 14.712], [-7.661, -0.874, 14.716], [-1.556, -6.214, 14.733], [-3.072, -3.56, 14.722], [-4.584, -0.878, 14.724], [-3.074, -8.851, 14.744], [1.524, -6.213, 14.743], [-0.006, -3.554, 14.707], [-1.528, -0.886, 14.736], [0.003, -8.858, 14.755], [-6.152, -8.859, 14.762], [-4.641, -7.997, 16.04], [-6.164, -5.327, 16.006], [-7.634, -2.639, 15.945], [-1.543, -7.966, 16.021], [-3.117, -5.348, 16.008], [-4.576, -2.657, 15.976], [-6.109, 0.016, 15.985], [1.522, -7.987, 16.037], [-0.013, -5.307, 15.994], [-1.522, -2.679, 15.985], [-3.048, -0.005, 16.009], [-9.208, -0.022, 16.006], [-3.124, -7.127, 17.273], [-4.651, -4.423, 17.241], [-6.067, -1.744, 17.222], [-0.013, -7.051, 17.254], [-1.593, -4.473, 17.218], [-3.02, -1.789, 17.254], [-1.493, -9.728, 17.265], [-6.188, -7.086, 17.319], [-7.689, -4.374, 17.21], [0.043, -1.827, 17.215], [1.551, -9.772, 17.322], [-4.602, -9.799, 17.253], [-8.422, -8.222, 19.689], [-12.525, -0.241, 19.658], [-9.723, -0.768, 19.671], [-9.874, -3.686, 19.622], [-10.903, -6.719, 19.625], [-12.182, -9.848, 19.648], [-13.058, -3.138, 19.638], [-13.786, -6.027, 19.623], [-5.631, -8.736, 19.675], [-16.347, -2.496, 19.608], [-7.464, -5.554, 19.639], [-6.539, -7.027, 21.776], [-7.468, -9.841, 21.798], [-7.741, -0.212, 21.668], [-8.519, -3.098, 21.877], [-9.317, -5.987, 21.744], [-10.279, -8.919, 21.685], [-11.334, -2.111, 21.674], [-12.082, -4.993, 21.651], [-12.95, -7.896, 21.668], [-14.242, -1.259, 21.616], [-14.952, -4.136, 21.612], [-8.398, -7.94, 23.703], [-12.304, -0.209, 23.703], [-9.514, -1.176, 23.703], [-10.351, -4.075, 23.703], [-11.188, -6.974, 23.703], [-12.025, -9.873, 23.703], [-13.141, -3.108, 23.703], [-13.978, -6.008, 23.703], [-5.608, -8.907, 23.703], [-15.93, -2.142, 23.703], [-7.561, -5.041, 23.703], [-6.585, -6.974, 25.741], [-7.422, -9.873, 25.741], [-7.701, -0.209, 25.741], [-8.538, -3.108, 25.741], [-9.374, -6.007, 25.741], [-10.211, -8.907, 25.741], [-11.327, -2.142, 25.741], [-12.164, -5.041, 25.741], [-13.001, -7.94, 25.741], [-14.117, -1.176, 25.741], [-14.954, -4.075, 25.741]]}, "structure_relaxed_by_DFT": {"cell_angstrom": [[-9.206, 0.0, 0.0], [3.069, -10.63, 0.0], [0.0, 0.0, 31.241]], "elements": ["Al", "Al", "Al", "Al", "Al", "Al", "Al", "Al", "Al", "Al", "Al", "Al", "Ta", "Ta", "Ta", "Ta", "Ta", "Ta", "Ta", "Ta", "Ta", "Ta", "Ta", "Ta", "C", "C", "C", "C", "C", "C", "C", "C", "C", "C", "C", "C", "Ta", "Ta", "Ta", "Ta", "Ta", "Ta", "Ta", "Ta", "Ta", "Ta", "Ta", "Ta", "Al", "Al", "Al", "Al", "Al", "Al", "Al", "Al", "Al", "Al", "Al", "Al", "Ta", "Ta", "Ta", "Ta", "Ta", "Ta", "Ta", "Ta", "Ta", "Ta", "Ta", "Ta", "C", "C", "C", "C", "C", "C", "C", "C", "C", "C", "C", "C", "Ta", "Ta", "Ta", "Ta", "Ta", "Ta", "Ta", "Ta", "Ta", "Ta", "Ta", "Ta", "Ag", "Ag", "Ag", "Ag", "Ag", "Ag", "Ag", "Ag", "Ag", "Ag", "Ag", "Ag", "Ag", "Ag", "Ag", "Ag", "Ag", "Ag", "Ag", "Ag", "Ag", "Ag", "Ag", "Ag", "Ag", "Ag", "Ag", "Ag", "Ag", "Ag", "Ag", "Ag", "Ag", "Ag", "Ag", "Ag", "Ag", "Ag", "Ag", "Ag", "Ag", "Ag", "Ag", "Ag"], "positions_angstrom": [[-4.606, -6.2, 5.5], [-6.14, -3.542, 5.5], [-7.674, -0.884, 5.5], [-1.537, -6.2, 5.5], [-3.071, -3.542, 5.5], [-4.606, -0.884, 5.5], [-3.071, -8.857, 5.5], [1.532, -6.2, 5.5], [-0.003, -3.542, 5.5], [-1.537, -0.884, 5.5], [-0.003, -8.857, 5.5], [-6.14, -8.857, 5.5], [-3.074, -7.084, 7.719], [-4.609, -4.426, 7.719], [-6.143, -1.768, 7.719], [-0.006, -7.084, 7.719], [-1.54, -4.426, 7.719], [-3.074, -1.768, 7.719], [-1.54, -9.741, 7.719], [-6.143, -7.084, 7.719], [-7.677, -4.426, 7.719], [-0.006, -1.768, 7.719], [1.529, -9.741, 7.719], [-4.609, -9.741, 7.719], [-4.606, -7.971, 8.976], [-6.14, -5.314, 8.976], [-7.675, -2.656, 8.976], [-1.537, -7.971, 8.976], [-3.072, -5.314, 8.976], [-4.606, -2.656, 8.976], [-3.072, -10.629, 8.976], [1.532, -7.971, 8.976], [-0.003, -5.314, 8.976], [-1.537, -2.656, 8.976], [-0.003, -10.629, 8.976], [3.066, -10.629, 8.976], [-4.603, -6.201, 10.237], [-6.137, -3.543, 10.237], [-7.672, -0.886, 10.237], [-1.534, -6.201, 10.237], [-3.069, -3.543, 10.237], [-4.603, -0.886, 10.237], [-3.069, -8.858, 10.237], [1.534, -6.201, 10.237], [0.0, -3.543, 10.237], [-1.534, -0.886, 10.237], [0.0, -8.858, 10.237], [-6.137, -8.858, 10.237], [-3.079, -7.083, 12.455], [-4.599, -4.444, 12.451], [-6.13, -1.766, 12.448], [-0.004, -7.089, 12.456], [-1.533, -4.434, 12.449], [-3.062, -1.772, 12.451], [-1.536, -9.733, 12.456], [-6.148, -7.096, 12.457], [-7.667, -4.437, 12.449], [0.003, -1.764, 12.448], [1.53, -9.742, 12.457], [-4.611, -9.727, 12.455], [-4.628, -6.217, 14.699], [-6.127, -3.543, 14.666], [-7.663, -0.874, 14.667], [-1.553, -6.208, 14.684], [-3.067, -3.553, 14.673], [-4.584, -0.875, 14.677], [-3.076, -8.85, 14.69], [1.522, -6.206, 14.691], [-0.004, -3.548, 14.661], [-1.524, -0.885, 14.686], [0.002, -8.854, 14.699], [-6.152, -8.861, 14.71], [-4.64, -7.996, 15.979], [-6.163, -5.315, 15.95], [-7.631, -2.63, 15.898], [-1.542, -7.969, 15.96], [-3.113, -5.336, 15.947], [-4.586, -2.649, 15.924], [-6.114, 0.011, 15.933], [1.52, -7.983, 15.976], [-0.013, -5.3, 15.94], [-1.527, -2.67, 15.935], [-3.051, -0.0, 15.949], [-9.206, -0.018, 15.957], [-3.116, -7.109, 17.182], [-4.638, -4.425, 17.164], [-6.075, -1.744, 17.16], [-0.016, -7.056, 17.17], [-1.577, -4.461, 17.138], [-3.04, -1.788, 17.17], [-1.509, -9.736, 17.179], [-6.189, -7.083, 17.228], [-7.683, -4.37, 17.134], [0.041, -1.825, 17.139], [1.536, -9.772, 17.233], [-4.606, -9.785, 17.174], [-8.4, -8.159, 19.595], [-12.464, -0.2, 19.556], [-9.665, -0.788, 19.593], [-9.912, -3.714, 19.567], [-10.919, -6.689, 19.528], [-12.187, -9.939, 19.562], [-13.107, -3.107, 19.552], [-13.814, -6.04, 19.529], [-5.637, -8.754, 19.58], [-16.378, -2.482, 19.531], [-7.46, -5.493, 19.576], [-6.528, -7.025, 21.653], [-7.465, -9.835, 21.666], [-7.736, -0.223, 21.583], [-8.524, -3.103, 21.778], [-9.319, -5.983, 21.628], [-10.267, -8.893, 21.553], [-11.333, -2.108, 21.556], [-12.097, -4.986, 21.531], [-12.941, -7.914, 21.534], [-14.203, -1.229, 21.513], [-14.95, -4.119, 21.512], [-8.393, -7.937, 23.553], [-12.299, -0.206, 23.553], [-9.509, -1.173, 23.553], [-10.346, -4.072, 23.553], [-11.183, -6.971, 23.553], [-12.02, -9.87, 23.553], [-13.136, -3.105, 23.553], [-13.972, -6.005, 23.553], [-5.603, -8.904, 23.553], [-15.925, -2.139, 23.553], [-7.556, -5.038, 23.553], [-6.58, -6.971, 25.591], [-7.416, -9.87, 25.591], [-7.696, -0.206, 25.591], [-8.532, -3.105, 25.591], [-9.369, -6.004, 25.591], [-10.206, -8.904, 25.591], [-11.322, -2.139, 25.591], [-12.159, -5.038, 25.591], [-12.996, -7.937, 25.591], [-14.112, -1.173, 25.591], [-14.949, -4.072, 25.591]]}, "work_of_adhesion_is_capped": "The calculated work to part is larger than the metal's own work of cohesion, so the work of adhesion is the latter. The work to part is the interface's, and a margin of under about 0.1 J/m² doesn't settle which would break first.", "run_times": ["search of a film's placings with PET-MAD (140 atoms): 86 s on 16 vCPUs (AMD EPYC).", "r²SCAN+rVV10 relaxation of a slab, 5 runs (44 to 140 atoms): 37 to 471 s each on 16 vCPUs (AMD EPYC, Intel Xeon)."]}